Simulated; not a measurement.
{"formula": "Sm2Mo3O12", "space_group": "C2/c", "property": "infrared spectrum", "method": {"name": "r²SCAN, from the harmonic vibrations at Γ and the Born charges", "program": "our DFT code", "known_error": "In our tests of r²SCAN on 200 measured infrared and Raman lines of 41 crystals, half of the frequencies were within 1.6% and nine in ten within 7%, soft ones worst, but no intensity was compared with a measurement; none of those tests used our PAW files with 4f in the core."}, "notes": ["By symmetry, the optical modes are 25Ag + 26Bg, seen in Raman spectra alone; and 24Au + 24Bu, seen in infrared spectra alone.", "Only a few kinds of bond are examined in naming a mode's motion, so it may also stretch others.", "The lines are at their harmonic, transverse frequencies. Stability away from Γ wasn't calculated. Intensities are areas, averaged over directions and for a mole of the formula as it's written. A relative one has the largest as 100, and is null where symmetry forbids the line. Brackets give the direction of the field that is absorbed. Only the main shares of the kinetic energy are given.", "The remaining notes are on the crystal's structure and ground state.", "Sm is calculated as trivalent, with its 4f electrons held in the core, so their moment and levels are left out. Its PAW file is pslibrary's, regenerated with an added f projector that was set by agreement with VASP.", "Sm's empty 4f level may really lie below the conduction band, and narrow the gap.", "The gap in r²SCAN is usually too narrow, unless a real 4f level lies inside it."], "caution": "The crystal's structure or ground state is in some doubt; see the notes after the results.", "structure": {"cell": {"a": 7.562, "b": 11.47, "c": 11.587, "beta": 108.93}, "sites": [["Sm", "8f", 0.1665, 0.1233, 0.0911], ["Mo", "4e", 0, 0.8709, 0.25], ["Mo", "8f", 0.1498, 0.3874, 0.5631], ["O", "8f", 0.0434, 0.4622, 0.9102], ["O", "8f", 0.0536, 0.2835, 0.4507], ["O", "8f", 0.1257, 0.2078, 0.8872], ["O", "8f", 0.1425, 0.0439, 0.4565], ["O", "8f", 0.167, 0.0408, 0.7193], ["O", "8f", 0.2415, 0.3123, 0.7026]], "relaxed_in": "r²SCAN", "starting_structure": "a calculated one from the Materials Project"}, "values": {"infrared_active_lines": 48, "strongest_line_cm-1": 692, "its_intensity_km_per_mol": 2991, "total_intensity_km_per_mol": 15200, "highest_polar_longitudinal_frequency_cm-1": 962, "lines": [{"frequency_cm-1": 50, "symmetry": "Au (∥ b)", "relative_intensity": 0, "raman_active": false, "kinetic_energy": "Sm 46%, Mo 33%, O 21%"}, {"frequency_cm-1": 53, "symmetry": "Ag", "relative_intensity": null, "raman_active": true, "kinetic_energy": "Mo 64%, O 29%", "motion": "shifts MoO₄ groups"}, {"frequency_cm-1": 56, "symmetry": "Bg", "relative_intensity": null, "raman_active": true, "kinetic_energy": "Mo 61%, O 32%", "motion": "shifts MoO₄ groups"}, {"frequency_cm-1": 62, "symmetry": "Bu (⊥ b)", "relative_intensity": 0, "raman_active": false, "kinetic_energy": "Sm 40%, Mo 35%, O 25%"}, {"frequency_cm-1": 90, "symmetry": "Bg", "relative_intensity": null, "raman_active": true, "kinetic_energy": "Mo 57%, O 28%, Sm 15%", "motion": "shifts MoO₄ groups"}, {"frequency_cm-1": 97, "symmetry": "Ag", "relative_intensity": null, "raman_active": true, "kinetic_energy": "Sm 41%, Mo 35%, O 24%"}, {"frequency_cm-1": 103, "symmetry": "Au (∥ b)", "relative_intensity": 0, "raman_active": false, "kinetic_energy": "Mo 63%, O 35%", "motion": "shifts MoO₄ groups"}, {"frequency_cm-1": 104, "symmetry": "Bu (⊥ b)", "relative_intensity": 0, "raman_active": false, "kinetic_energy": "Mo 58%, O 32%", "motion": "shifts MoO₄ groups"}, {"frequency_cm-1": 105, "symmetry": "Ag", "relative_intensity": null, "raman_active": true, "kinetic_energy": "Sm 80%"}, {"frequency_cm-1": 107, "symmetry": "Bg", "relative_intensity": null, "raman_active": true, "kinetic_energy": "Sm 78%"}, {"frequency_cm-1": 112, "symmetry": "Au (∥ b)", "relative_intensity": 0, "raman_active": false, "kinetic_energy": "Sm 72%, O 16%"}, {"frequency_cm-1": 117, "symmetry": "Bu (⊥ b)", "relative_intensity": 1, "raman_active": false, "kinetic_energy": "O 45%, Mo 43%", "motion": "shifts MoO₄ groups"}, {"frequency_cm-1": 118, "symmetry": "Bg", "relative_intensity": null, "raman_active": true, "kinetic_energy": "O 46%, Sm 39%, Mo 16%"}, {"frequency_cm-1": 121, "symmetry": "Ag", "relative_intensity": null, "raman_active": true, "kinetic_energy": "Sm 68%, Mo 17%, O 15%"}, {"frequency_cm-1": 122, "symmetry": "Au (∥ b)", "relative_intensity": 0, "raman_active": false, "kinetic_energy": "Mo 46%, O 29%, Sm 26%", "motion": "shifts MoO₄ groups"}, {"frequency_cm-1": 123, "symmetry": "Bg", "relative_intensity": null, "raman_active": true, "kinetic_energy": "Sm 73%, O 19%"}, {"frequency_cm-1": 130, "symmetry": "Bu (⊥ b)", "relative_intensity": 3, "raman_active": false, "kinetic_energy": "Sm 45%, Mo 30%, O 25%"}, {"frequency_cm-1": 144, "symmetry": "Au (∥ b)", "relative_intensity": 0, "raman_active": false, "kinetic_energy": "Mo 37%, Sm 32%, O 31%"}, {"frequency_cm-1": 146, "symmetry": "Bu (⊥ b)", "relative_intensity": 18, "raman_active": false, "kinetic_energy": "O 56%, Sm 36%"}, {"frequency_cm-1": 147, "symmetry": "Ag", "relative_intensity": null, "raman_active": true, "kinetic_energy": "Mo 44%, O 41%, Sm 15%", "motion": "shifts MoO₄ groups"}, {"frequency_cm-1": 149, "symmetry": "Bg", "relative_intensity": null, "raman_active": true, "kinetic_energy": "Mo 54%, O 29%, Sm 17%", "motion": "shifts MoO₄ groups"}, {"frequency_cm-1": 157, "symmetry": "Ag", "relative_intensity": null, "raman_active": true, "kinetic_energy": "Mo 38%, O 35%, Sm 27%", "motion": "shifts MoO₄ groups"}, {"frequency_cm-1": 159, "symmetry": "Bu (⊥ b)", "relative_intensity": 13, "raman_active": false, "kinetic_energy": "O 56%, Sm 26%, Mo 18%"}, {"frequency_cm-1": 162, "symmetry": "Ag", "relative_intensity": null, "raman_active": true, "kinetic_energy": "Sm 42%, O 31%, Mo 28%"}, {"frequency_cm-1": 166, "symmetry": "Au (∥ b)", "relative_intensity": 2, "raman_active": false, "kinetic_energy": "O 52%, Sm 27%, Mo 20%"}, {"frequency_cm-1": 167, "symmetry": "Bg", "relative_intensity": null, "raman_active": true, "kinetic_energy": "Mo 37%, O 32%, Sm 31%", "motion": "shifts MoO₄ groups"}, {"frequency_cm-1": 174, "symmetry": "Bg", "relative_intensity": null, "raman_active": true, "kinetic_energy": "O 47%, Mo 35%, Sm 18%", "motion": "shifts MoO₄ groups"}, {"frequency_cm-1": 184, "symmetry": "Bu (⊥ b)", "relative_intensity": 0, "raman_active": false, "kinetic_energy": "O 59%, Mo 30%"}, {"frequency_cm-1": 196, "symmetry": "Bu (⊥ b)", "relative_intensity": 3, "raman_active": false, "kinetic_energy": "O 72%, Mo 18%", "motion": "turns MoO₄ groups"}, {"frequency_cm-1": 197, "symmetry": "Au (∥ b)", "relative_intensity": 1, "raman_active": false, "kinetic_energy": "O 91%", "motion": "turns MoO₄ groups"}, {"frequency_cm-1": 202, "symmetry": "Au (∥ b)", "relative_intensity": 6, "raman_active": false, "kinetic_energy": "O 55%, Sm 26%, Mo 19%"}, {"frequency_cm-1": 203, "symmetry": "Bu (⊥ b)", "relative_intensity": 1, "raman_active": false, "kinetic_energy": "O 59%, Mo 22%, Sm 19%"}, {"frequency_cm-1": 204, "symmetry": "Bg", "relative_intensity": null, "raman_active": true, "kinetic_energy": "O 62%, Mo 34%"}, {"frequency_cm-1": 205, "symmetry": "Ag", "relative_intensity": null, "raman_active": true, "kinetic_energy": "O 88%", "motion": "turns MoO₄ groups"}, {"frequency_cm-1": 212, "symmetry": "Ag", "relative_intensity": null, "raman_active": true, "kinetic_energy": "O 85%"}, {"frequency_cm-1": 222, "symmetry": "Bg", "relative_intensity": null, "raman_active": true, "kinetic_energy": "O 86%", "motion": "turns MoO₄ groups"}, {"frequency_cm-1": 228, "symmetry": "Bu (⊥ b)", "relative_intensity": 4, "raman_active": false, "kinetic_energy": "O 89%", "motion": "turns MoO₄ groups"}, {"frequency_cm-1": 232, "symmetry": "Au (∥ b)", "relative_intensity": 4, "raman_active": false, "kinetic_energy": "O 80%", "motion": "turns MoO₄ groups"}, {"frequency_cm-1": 240, "symmetry": "Bg", "relative_intensity": null, "raman_active": true, "kinetic_energy": "O 97%", "motion": "turns MoO₄ groups"}, {"frequency_cm-1": 245, "symmetry": "Ag", "relative_intensity": null, "raman_active": true, "kinetic_energy": "O 87%"}, {"frequency_cm-1": 256, "symmetry": "Bu (⊥ b)", "relative_intensity": 0, "raman_active": false, "kinetic_energy": "O 86%", "motion": "turns MoO₄ groups"}, {"frequency_cm-1": 259, "symmetry": "Bg", "relative_intensity": null, "raman_active": true, "kinetic_energy": "O 86%", "motion": "turns MoO₄ groups"}, {"frequency_cm-1": 264, "symmetry": "Au (∥ b)", "relative_intensity": 10, "raman_active": false, "kinetic_energy": "O 92%"}, {"frequency_cm-1": 270, "symmetry": "Ag", "relative_intensity": null, "raman_active": true, "kinetic_energy": "O 81%", "motion": "turns MoO₄ groups"}, {"frequency_cm-1": 271, "symmetry": "Bg", "relative_intensity": null, "raman_active": true, "kinetic_energy": "O 85%", "motion": "bends MoO₄ groups"}, {"frequency_cm-1": 278, "symmetry": "Au (∥ b)", "relative_intensity": 6, "raman_active": false, "kinetic_energy": "O 90%"}, {"frequency_cm-1": 305, "symmetry": "Bg", "relative_intensity": null, "raman_active": true, "kinetic_energy": "O 81%, Mo 17%", "motion": "bends MoO₄ groups"}, {"frequency_cm-1": 305, "symmetry": "Ag", "relative_intensity": null, "raman_active": true, "kinetic_energy": "O 94%", "motion": "bends MoO₄ groups"}, {"frequency_cm-1": 309, "symmetry": "Bu (⊥ b)", "relative_intensity": 6, "raman_active": false, "kinetic_energy": "O 92%", "motion": "bends MoO₄ groups"}, {"frequency_cm-1": 319, "symmetry": "Bu (⊥ b)", "relative_intensity": 13, "raman_active": false, "kinetic_energy": "O 91%", "motion": "bends MoO₄ groups"}, {"frequency_cm-1": 321, "symmetry": "Au (∥ b)", "relative_intensity": 0, "raman_active": false, "kinetic_energy": "O 96%", "motion": "bends MoO₄ groups"}, {"frequency_cm-1": 326, "symmetry": "Au (∥ b)", "relative_intensity": 0, "raman_active": false, "kinetic_energy": "O 93%", "motion": "bends MoO₄ groups"}, {"frequency_cm-1": 331, "symmetry": "Ag", "relative_intensity": null, "raman_active": true, "kinetic_energy": "O 91%", "motion": "bends MoO₄ groups"}, {"frequency_cm-1": 333, "symmetry": "Bu (⊥ b)", "relative_intensity": 9, "raman_active": false, "kinetic_energy": "O 89%", "motion": "bends MoO₄ groups"}, {"frequency_cm-1": 350, "symmetry": "Au (∥ b)", "relative_intensity": 0, "raman_active": false, "kinetic_energy": "O 92%", "motion": "bends MoO₄ groups"}, {"frequency_cm-1": 351, "symmetry": "Ag", "relative_intensity": null, "raman_active": true, "kinetic_energy": "O 92%", "motion": "bends MoO₄ groups"}, {"frequency_cm-1": 357, "symmetry": "Bg", "relative_intensity": null, "raman_active": true, "kinetic_energy": "O 91%", "motion": "bends MoO₄ groups"}, {"frequency_cm-1": 366, "symmetry": "Bg", "relative_intensity": null, "raman_active": true, "kinetic_energy": "O 86%", "motion": "bends MoO₄ groups"}, {"frequency_cm-1": 366, "symmetry": "Ag", "relative_intensity": null, "raman_active": true, "kinetic_energy": "O 92%", "motion": "bends MoO₄ groups"}, {"frequency_cm-1": 370, "symmetry": "Bu (⊥ b)", "relative_intensity": 2, "raman_active": false, "kinetic_energy": "O 94%", "motion": "bends MoO₄ groups"}, {"frequency_cm-1": 379, "symmetry": "Au (∥ b)", "relative_intensity": 0, "raman_active": false, "kinetic_energy": "O 96%", "motion": "bends MoO₄ groups"}, {"frequency_cm-1": 387, "symmetry": "Au (∥ b)", "relative_intensity": 0, "raman_active": false, "kinetic_energy": "O 95%", "motion": "bends MoO₄ groups"}, {"frequency_cm-1": 389, "symmetry": "Bg", "relative_intensity": null, "raman_active": true, "kinetic_energy": "O 94%", "motion": "bends MoO₄ groups"}, {"frequency_cm-1": 393, "symmetry": "Bu (⊥ b)", "relative_intensity": 2, "raman_active": false, "kinetic_energy": "O 96%", "motion": "bends MoO₄ groups"}, {"frequency_cm-1": 394, "symmetry": "Ag", "relative_intensity": null, "raman_active": true, "kinetic_energy": "O 97%", "motion": "bends MoO₄ groups"}, {"frequency_cm-1": 396, "symmetry": "Bg", "relative_intensity": null, "raman_active": true, "kinetic_energy": "O 93%", "motion": "bends MoO₄ groups"}, {"frequency_cm-1": 400, "symmetry": "Ag", "relative_intensity": null, "raman_active": true, "kinetic_energy": "O 97%", "motion": "bends MoO₄ groups"}, {"frequency_cm-1": 403, "symmetry": "Bg", "relative_intensity": null, "raman_active": true, "kinetic_energy": "O 96%", "motion": "bends MoO₄ groups"}, {"frequency_cm-1": 406, "symmetry": "Ag", "relative_intensity": null, "raman_active": true, "kinetic_energy": "O 95%", "motion": "bends MoO₄ groups"}, {"frequency_cm-1": 408, "symmetry": "Bu (⊥ b)", "relative_intensity": 0, "raman_active": false, "kinetic_energy": "O 94%", "motion": "bends MoO₄ groups"}, {"frequency_cm-1": 420, "symmetry": "Au (∥ b)", "relative_intensity": 8, "raman_active": false, "kinetic_energy": "O 96%", "motion": "bends MoO₄ groups"}, {"frequency_cm-1": 460, "symmetry": "Bu (⊥ b)", "relative_intensity": 3, "raman_active": false, "kinetic_energy": "O 93%", "motion": "bends MoO₄ groups"}, {"frequency_cm-1": 463, "symmetry": "Au (∥ b)", "relative_intensity": 5, "raman_active": false, "kinetic_energy": "O 96%", "motion": "bends MoO₄ groups"}, {"frequency_cm-1": 468, "symmetry": "Bg", "relative_intensity": null, "raman_active": true, "kinetic_energy": "O 98%", "motion": "bends MoO₄ groups"}, {"frequency_cm-1": 472, "symmetry": "Ag", "relative_intensity": null, "raman_active": true, "kinetic_energy": "O 98%", "motion": "bends MoO₄ groups"}, {"frequency_cm-1": 692, "symmetry": "Bu (⊥ b)", "relative_intensity": 100, "raman_active": false, "kinetic_energy": "O 76%, Mo 23%", "motion": "stretches Mo–O antisymmetrically"}, {"frequency_cm-1": 695, "symmetry": "Au (∥ b)", "relative_intensity": 9, "raman_active": false, "kinetic_energy": "O 77%, Mo 23%", "motion": "stretches Mo–O antisymmetrically"}, {"frequency_cm-1": 733, "symmetry": "Bu (⊥ b)", "relative_intensity": 45, "raman_active": false, "kinetic_energy": "O 76%, Mo 24%", "motion": "stretches Mo–O antisymmetrically"}, {"frequency_cm-1": 735, "symmetry": "Bg", "relative_intensity": null, "raman_active": true, "kinetic_energy": "O 83%, Mo 17%", "motion": "stretches Mo–O antisymmetrically"}, {"frequency_cm-1": 736, "symmetry": "Ag", "relative_intensity": null, "raman_active": true, "kinetic_energy": "O 84%, Mo 16%", "motion": "stretches Mo–O antisymmetrically"}, {"frequency_cm-1": 757, "symmetry": "Au (∥ b)", "relative_intensity": 49, "raman_active": false, "kinetic_energy": "O 86%", "motion": "stretches Mo–O antisymmetrically"}, {"frequency_cm-1": 769, "symmetry": "Bg", "relative_intensity": null, "raman_active": true, "kinetic_energy": "O 83%, Mo 17%", "motion": "stretches Mo–O antisymmetrically"}, {"frequency_cm-1": 769, "symmetry": "Ag", "relative_intensity": null, "raman_active": true, "kinetic_energy": "O 84%, Mo 16%", "motion": "stretches Mo–O antisymmetrically"}, {"frequency_cm-1": 773, "symmetry": "Bu (⊥ b)", "relative_intensity": 45, "raman_active": false, "kinetic_energy": "O 86%", "motion": "stretches Mo–O antisymmetrically"}, {"frequency_cm-1": 773, "symmetry": "Au (∥ b)", "relative_intensity": 32, "raman_active": false, "kinetic_energy": "O 84%, Mo 16%", "motion": "stretches Mo–O antisymmetrically"}, {"frequency_cm-1": 783, "symmetry": "Bg", "relative_intensity": null, "raman_active": true, "kinetic_energy": "O 81%, Mo 19%", "motion": "stretches Mo–O antisymmetrically"}, {"frequency_cm-1": 794, "symmetry": "Ag", "relative_intensity": null, "raman_active": true, "kinetic_energy": "O 84%, Mo 16%", "motion": "stretches Mo–O antisymmetrically"}, {"frequency_cm-1": 828, "symmetry": "Ag", "relative_intensity": null, "raman_active": true, "kinetic_energy": "O 82%, Mo 18%", "motion": "stretches Mo–O antisymmetrically"}, {"frequency_cm-1": 832, "symmetry": "Bu (⊥ b)", "relative_intensity": 59, "raman_active": false, "kinetic_energy": "O 82%, Mo 18%", "motion": "stretches Mo–O antisymmetrically"}, {"frequency_cm-1": 852, "symmetry": "Bg", "relative_intensity": null, "raman_active": true, "kinetic_energy": "O 80%, Mo 20%", "motion": "stretches Mo–O antisymmetrically"}, {"frequency_cm-1": 870, "symmetry": "Bu (⊥ b)", "relative_intensity": 22, "raman_active": false, "kinetic_energy": "O 82%, Mo 18%", "motion": "stretches Mo–O antisymmetrically"}, {"frequency_cm-1": 889, "symmetry": "Au (∥ b)", "relative_intensity": 0, "raman_active": false, "kinetic_energy": "O 89%", "motion": "stretches Mo–O"}, {"frequency_cm-1": 912, "symmetry": "Bg", "relative_intensity": null, "raman_active": true, "kinetic_energy": "O 92%", "motion": "stretches Mo–O"}, {"frequency_cm-1": 916, "symmetry": "Bg", "relative_intensity": null, "raman_active": true, "kinetic_energy": "O 84%, Mo 16%", "motion": "stretches Mo–O antisymmetrically"}, {"frequency_cm-1": 917, "symmetry": "Ag", "relative_intensity": null, "raman_active": true, "kinetic_energy": "O 94%", "motion": "stretches Mo–O"}, {"frequency_cm-1": 920, "symmetry": "Bu (⊥ b)", "relative_intensity": 3, "raman_active": false, "kinetic_energy": "O 95%", "motion": "stretches Mo–O"}, {"frequency_cm-1": 925, "symmetry": "Au (∥ b)", "relative_intensity": 18, "raman_active": false, "kinetic_energy": "O 90%", "motion": "stretches Mo–O"}, {"frequency_cm-1": 933, "symmetry": "Au (∥ b)", "relative_intensity": 3, "raman_active": false, "kinetic_energy": "O 95%", "motion": "stretches Mo–O"}, {"frequency_cm-1": 933, "symmetry": "Ag", "relative_intensity": null, "raman_active": true, "kinetic_energy": "O 96%", "motion": "stretches Mo–O"}]}, "ground_state": {"method": "r²SCAN", "program": "our DFT code", "energy_above_hull_meV_per_atom": 0, "magnetic_order_without_4f_moments": "none"}, "notes_on_the_results": {"notes": ["The Born charges, as means over directions and each element's atoms, are 4.65 for Sm, 4.83 for Mo and −1.98 for O. A line's dipole needn't follow from the mean Born charges, since their principal values run from −4.12 to −0.69 for O.", "The remaining notes are on the crystal's structure and ground state.", "Learned potentials relaxed some other structures of this formula and put them higher, and DFT didn't calculate them, so one may still be lower."]}, "run_times": {"this_property": ["Our DFT code, r²SCAN DFPT Γ-point phonons, permittivity and Born charges with their ground state (34 atoms, 24 k-points, 64-point k-mesh for the field's response in a reduced basis): 41 min on 16 vCPUs (Intel Xeon)."]}}